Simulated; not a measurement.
{"series": "Permittivity and gap: rock-salt CaO with n times 1 Ba for Ca, with its cations in a quasi-random order, stress-free", "what_changes": "the share", "about": "These values are gathered from the members' own records, and the series may have further members that aren't given here. A pair of members is compared in the methods that have both. The methods disagree on it if two put it in opposite orders, each by more than any stated margin, and it's otherwise too close to tell if one is within that margin. Signs are counted likewise. A percentage is null where the mean size is within the margin. Agreement between methods doesn't show that they're right.", "quantities": [{"quantity": "1000 over the mean static permittivity", "methods_and_checks": [{"for": ["n = 0"], "about": "DFT in VASP at 0 K, in small ordered cells, from structures that the learned potential PET-MAD proposed. Each functional has its own relaxations. Of the checks against measurements that bear on such cells, r²SCAN+rVV10 passed 2 and missed none, as the members' records say."}, {"for": ["n = 1 in 16 formula units, Ca₁₅BaO₁₆", "n = 2 in 16 formula units, Ca₁₄Ba₂O₁₆", "n = 4 in 16 formula units, Ca₁₂Ba₄O₁₆", "n = 8 in 16 formula units, Ca₈Ba₈O₁₆"], "about": "DFT in VASP at 0 K, in small ordered cells, from structures that the learned potential PET-MAD proposed. Each functional has its own relaxations. Of the checks against measurements that bear on such cells, r²SCAN+rVV10 passed 2 and missed 1, as the members' records say. It missed the check of changes with doping and alloying. A doped cell is one arrangement in one shape of cell, either of which can decide the sign of a change."}], "members": [{"member": "n = 0", "r²SCAN+rVV10": 70.5, "PBEsol": 63.6, "LDA": 67.1}, {"member": "n = 1 in 16 formula units, Ca₁₅BaO₁₆", "r²SCAN+rVV10": 58.0, "PBEsol": 50.8, "LDA": 53.0}, {"member": "n = 2 in 16 formula units, Ca₁₄Ba₂O₁₆", "r²SCAN+rVV10": 46.8, "PBEsol": 39.0, "LDA": 40.0}, {"member": "n = 4 in 16 formula units, Ca₁₂Ba₄O₁₆", "note": "As the cell repeats, its added Ba atoms form endless rows of sites under 4 Å apart. By formal charges, its ions' shifts give a polarisation in µC/cm² of 9.4 in r²SCAN+rVV10, 11.4 in PBEsol and 12.8 in the LDA.", "r²SCAN+rVV10": 42.1, "PBEsol": 38.8, "LDA": 43.8}, {"member": "n = 8 in 16 formula units, Ca₈Ba₈O₁₆", "note": "As the cell repeats, its added Ba atoms form an endless network of sites under 4 Å apart. By formal charges, its ions' shifts give a polarisation in µC/cm² of 15 in r²SCAN+rVV10, 17 in PBEsol and 17.7 in the LDA. Its own record lists a doubt.", "r²SCAN+rVV10": 38.4, "PBEsol": 37.1, "LDA": 41.2}], "agreement": {"margin": 0.6, "all methods": {"on_each_member's_sign": {"agree": 5, "disagree": 0}, "on_each_pair's_order": {"agree": 8, "disagree": 2}}, "PBEsol against r²SCAN+rVV10": {"on_each_member's_sign": {"agree": 5, "disagree": 0}, "on_each_pair's_order": {"agree": 9, "disagree": 0, "too_close_to_tell": 1}, "mean_difference": -5.3, "mean_absolute_difference_as_percent_of_the_mean_size": 10.4, "mean_absolute_difference_in_changes_between_members_as_percent_of_their_mean_size": 21.1}, "LDA against r²SCAN+rVV10": {"on_each_member's_sign": {"agree": 5, "disagree": 0}, "on_each_pair's_order": {"agree": 8, "disagree": 2}, "mean_difference": -2.14, "mean_absolute_difference_as_percent_of_the_mean_size": 7.7, "mean_absolute_difference_in_changes_between_members_as_percent_of_their_mean_size": 32.3}}}, {"quantity": "the permittivity between fields of ±1 MV/cm along the most polarisable axis", "methods_and_checks": [{"for": ["n = 0"], "about": "DFT in VASP at 0 K, in small ordered cells, from structures that the learned potential PET-MAD proposed. Each functional has its own relaxations. For such cells it has no check against measurements."}, {"for": ["n = 1 in 16 formula units, Ca₁₅BaO₁₆", "n = 2 in 16 formula units, Ca₁₄Ba₂O₁₆", "n = 4 in 16 formula units, Ca₁₂Ba₄O₁₆", "n = 8 in 16 formula units, Ca₈Ba₈O₁₆"], "about": "DFT in VASP at 0 K, in small ordered cells, from structures that the learned potential PET-MAD proposed. Each functional has its own relaxations. For such cells it has no check against measurements. A doped cell is one arrangement in one shape of cell, either of which can decide the sign of a change."}], "members": [{"member": "n = 0", "r²SCAN+rVV10": 14.2, "PBEsol": 15.7, "LDA": 14.9}, {"member": "n = 1 in 16 formula units, Ca₁₅BaO₁₆", "r²SCAN+rVV10": 17.2, "PBEsol": 19.7, "LDA": 18.8}, {"member": "n = 2 in 16 formula units, Ca₁₄Ba₂O₁₆", "r²SCAN+rVV10": 23.0, "PBEsol": 28.4, "LDA": 28.4}, {"member": "n = 4 in 16 formula units, Ca₁₂Ba₄O₁₆", "note": "As the cell repeats, its added Ba atoms form endless rows of sites under 4 Å apart.", "r²SCAN+rVV10": 24.9, "PBEsol": 27.2, "LDA": 23.7}, {"member": "n = 8 in 16 formula units, Ca₈Ba₈O₁₆", "note": "As the cell repeats, its added Ba atoms form an endless network of sites under 4 Å apart. Its own record lists a doubt.", "r²SCAN+rVV10": 46.2, "PBEsol": 61.2, "LDA": 32.0}], "agreement": {"margin": 1.0, "all methods": {"on_each_member's_sign": {"agree": 5, "disagree": 0}, "on_each_pair's_order": {"agree": 9, "disagree": 1}}, "PBEsol against r²SCAN+rVV10": {"on_each_member's_sign": {"agree": 5, "disagree": 0}, "on_each_pair's_order": {"agree": 9, "disagree": 1}, "mean_difference": 5.34, "mean_absolute_difference_as_percent_of_the_mean_size": 21.3, "mean_absolute_difference_in_changes_between_members_as_percent_of_their_mean_size": 42.0}, "LDA against r²SCAN+rVV10": {"on_each_member's_sign": {"agree": 5, "disagree": 0}, "on_each_pair's_order": {"agree": 9, "disagree": 1}, "mean_difference": -1.54, "mean_absolute_difference_as_percent_of_the_mean_size": 18.4, "mean_absolute_difference_in_changes_between_members_as_percent_of_their_mean_size": 58.6}}}, {"quantity": "the gap, in eV", "methods_and_checks": [{"for": ["n = 0"], "about": "DFT in VASP at 0 K, in small ordered cells, from structures that the learned potential PET-MAD proposed. Each functional has its own relaxations, but for the hybrids and any G₀W₀, which are on the r²SCAN+rVV10 structures. Of the checks against measurements that bear on such cells, HSE06 passed 1 and missed none, as the members' records say."}, {"for": ["n = 1 in 16 formula units, Ca₁₅BaO₁₆", "n = 2 in 16 formula units, Ca₁₄Ba₂O₁₆", "n = 4 in 16 formula units, Ca₁₂Ba₄O₁₆", "n = 8 in 16 formula units, Ca₈Ba₈O₁₆"], "about": "DFT in VASP at 0 K, in small ordered cells, from structures that the learned potential PET-MAD proposed. Each functional has its own relaxations, but for the hybrids and any G₀W₀, which are on the r²SCAN+rVV10 structures. Of the checks against measurements that bear on such cells, HSE06 passed 1 and missed none, as the members' records say. A doped cell is one arrangement in one shape of cell, either of which can decide the sign of a change."}], "members": [{"member": "n = 0", "r²SCAN+rVV10": 4.16, "PBEsol": 3.54, "LDA": 3.44, "HSE06": 5.34, "dielectric-dependent hybrid": 6.17, "G₀W₀": 6.41}, {"member": "n = 1 in 16 formula units, Ca₁₅BaO₁₆", "r²SCAN+rVV10": 3.77, "PBEsol": 3.17, "LDA": 3.0, "HSE06": 4.97, "dielectric-dependent hybrid": 5.77}, {"member": "n = 2 in 16 formula units, Ca₁₄Ba₂O₁₆", "r²SCAN+rVV10": 3.61, "PBEsol": 3.05, "LDA": 2.88, "HSE06": 4.77, "dielectric-dependent hybrid": 5.53}, {"member": "n = 4 in 16 formula units, Ca₁₂Ba₄O₁₆", "note": "As the cell repeats, its added Ba atoms form endless rows of sites under 4 Å apart.", "r²SCAN+rVV10": 3.2, "PBEsol": 2.73, "LDA": 2.67, "HSE06": 4.28, "dielectric-dependent hybrid": 4.98}, {"member": "n = 8 in 16 formula units, Ca₈Ba₈O₁₆", "note": "As the cell repeats, its added Ba atoms form an endless network of sites under 4 Å apart. Its own record lists a doubt.", "r²SCAN+rVV10": 2.86, "PBEsol": 2.44, "LDA": 2.34, "HSE06": 3.91, "dielectric-dependent hybrid": 4.53}], "agreement": {"margin": 0.02, "all methods": {"on_each_member's_sign": {"agree": 5, "disagree": 0}, "on_each_pair's_order": {"agree": 10, "disagree": 0}}, "PBEsol against r²SCAN+rVV10": {"on_each_member's_sign": {"agree": 5, "disagree": 0}, "on_each_pair's_order": {"agree": 10, "disagree": 0}, "mean_difference": -0.534, "mean_absolute_difference_as_percent_of_the_mean_size": 15.2, "mean_absolute_difference_in_changes_between_members_as_percent_of_their_mean_size": 16.7}, "LDA against r²SCAN+rVV10": {"on_each_member's_sign": {"agree": 5, "disagree": 0}, "on_each_pair's_order": {"agree": 10, "disagree": 0}, "mean_difference": -0.654, "mean_absolute_difference_as_percent_of_the_mean_size": 18.6, "mean_absolute_difference_in_changes_between_members_as_percent_of_their_mean_size": 22.1}, "HSE06 against r²SCAN+rVV10": {"on_each_member's_sign": {"agree": 5, "disagree": 0}, "on_each_pair's_order": {"agree": 10, "disagree": 0}, "mean_difference": 1.13, "mean_absolute_difference_as_percent_of_the_mean_size": 32.2, "mean_absolute_difference_in_changes_between_members_as_percent_of_their_mean_size": 12.6}, "dielectric-dependent hybrid against r²SCAN+rVV10": {"on_each_member's_sign": {"agree": 5, "disagree": 0}, "on_each_pair's_order": {"agree": 10, "disagree": 0}, "mean_difference": 1.88, "mean_absolute_difference_as_percent_of_the_mean_size": 53.3, "mean_absolute_difference_in_changes_between_members_as_percent_of_their_mean_size": 28.4}}}]}